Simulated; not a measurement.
{"formula": "Ca3Ag3Au2", "space_group": "P-62m", "property": "relaxed structure and formation energy", "method": {"name": "r²SCAN", "program": "dft", "known_error": "On alloys and other crystals with few anions or none in our tests, it missed measured formation enthalpies by 0.05 eV per atom and volumes by 1.5% on average. Its competing phases and elements may have used any of our builds. Put on one zero, their energies agreed within 0.13 meV per atom in nine of ten, but about one magnetic run in fifty ended in another state."}, "notes": ["A learned potential took the relaxation's first steps, and DFT finished it. No distortion of lower symmetry was looked for, except any that an order of spins or orbitals brings, so the crystal may be unstable against one.", "The values with spin–orbit coupling rest on a further run, with no atom moved. All the others leave it out.", "The hull is built from a list of measured and predicted phases of these elements, in the same method. Most of those were relaxed by a learned potential and then loosely by DFT, which in a few left the potential's cell as it was.", "In our tests the cohesive energies of 22 transition metals missed by 0.4 eV per atom on average, and a compound carries its elements' errors in proportion.", "The states at the Fermi level are averaged over about 0.1 eV.", "The formation energy is relative to fcc Ca, fcc Ag and fcc Au.", "Our list of phases has no other structure of this formula, so none was compared."], "structure": {"cell": {"a": 7.345, "c": 4.005}, "sites": [["Ca", "3f", 0.3886, 0, 0], ["Ag", "3g", 0.7702, 0, 0.5], ["Au", "2d", "1/3", "2/3", 0.5]], "relaxed_in": "r²SCAN", "before_relaxation": {"source": "a calculated one from the Alexandria database", "space_group": "P-62m", "cell": {"a": 7.369, "c": 4.082}, "sites": [["Ca", "3f", 0.3875, 0, 0], ["Ag", "3g", 0.7704, 0, 0.5], ["Au", "2d", "1/3", "2/3", 0.5]]}}, "values": {"formation_energy_eV_per_atom": -0.523, "energy_above_hull_meV_per_atom": 20, "cohesive_energy_eV_per_atom": 3.24, "band_gap_eV": 0.0, "states_at_fermi_level_per_eV_per_atom": 0.32, "unenhanced_sommerfeld_coefficient_mJ_per_K2_per_mol_of_atoms": 0.76, "density_g_per_cm3": 7.44, "volume_Å3_per_atom": 23.39, "magnetic_order": "none", "formation_energy_with_spin_orbit_eV_per_atom": -0.526, "band_gap_with_spin_orbit_eV": 0.0, "states_at_fermi_level_with_spin_orbit_per_eV_per_atom": 0.32, "dimensions_of_bonding": 3, "is_polar": false, "nearest_neighbours_Å": {"Ag–Au": 2.9, "Ca–Au": 3.03}, "neighbours": {"Ca": "4 Au at 3.03 Å and 6 Ag (4 at 3.19 and 2 at 3.44 Å)", "Ag": "2 Au at 2.90 Å, 2 Ag at 2.92 Å and 6 Ca (4 at 3.19 and 2 at 3.44 Å)", "Au": "3 Ag at 2.90 Å and 6 Ca at 3.03 Å"}, "shortest_distances_of_other_pairs_Å": {"Ca–Ca": 3.94}, "lowest_mixture_of_other_formulas": [{"formula": "CaAu", "space_group": "P2_1/m", "share_of_atoms": 0.5, "formation_energy_eV_per_atom": -0.853, "structure_is_by_analogy": true}, {"formula": "Ca2Ag7", "space_group": "Cmcm", "share_of_atoms": 0.375, "formation_energy_eV_per_atom": -0.218, "structure_is_from": "the Materials Project"}, {"formula": "CaAg2", "space_group": "Imma", "share_of_atoms": 0.125, "formation_energy_eV_per_atom": -0.28, "structure_is_from": "the Materials Project"}], "energy_above_that_mixture_meV_per_atom": 20}, "notes_on_the_results": {"notes": ["The relaxed crystal is itself among the listed phases, one from Alexandria.", "No lower state came from starting with parallel spins."]}, "run_times": {"relaxation_and_ground_state": ["The learned potential PET-MAD, first guess at the structure, which DFT may not use (8 atoms): 13 s on 4 vCPUs (Intel Xeon).", "r²SCAN single point, 5 runs (8 atoms): from 11 s (225 k-points, light settings) to 21 s (588 k-points) on 4 vCPUs (AMD EPYC), summing to 80 s.", "r²SCAN relaxation (8 atoms, 225 k-points, 4 steps): 17 s on 4 vCPUs (AMD EPYC).", "r²SCAN single point with band energies (8 atoms, 270 k-points, bands at 120 k-points): 37 s on 4 vCPUs (AMD EPYC).", "r²SCAN single point with density of states (8 atoms, 112 k-points, 896-point k-mesh for the density of states): 25 s on 4 vCPUs (AMD EPYC).", "r²SCAN+SOC single point with density of states (8 atoms, 112 k-points, 896-point k-mesh for the density of states): 27 s on 16 vCPUs (AMD EPYC).", "Together these used 19 vCPU-minutes."]}}